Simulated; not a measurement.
{"formula": "YMg4Ag2", "space_group": "Cmmm", "property": "orbital make-up of the electronic states", "method": {"name": "r²SCAN, with Löwdin's projections of the states", "program": "our DFT code", "known_error": "In our tests on 61 crystals, our DFT code and VASP agreed within 0.05 eV on a centre and 1 point on a share nine times in ten, but another choice of orbitals often changes a share by 10 to 60% of itself, and typically moves a centre by 0.1 eV, or by 0.3 for an early metal's d and 0.7 for a metal's p."}, "notes": ["Our DFT code projects the states on free atoms' orbitals, made orthogonal by Löwdin's method, and our own script averages over energy, so counts and shares are approximate.", "A shell's centre is the mean energy of the middle 80% of its filled states, over all its element's atoms, and its marks are the means around their 10% and 90% points. Its count includes its share of the bonds, so a formally empty shell has one too.", "Energies are from the Fermi level, and states are counted down to −12 eV, or −17 for Y 4d. A shell may have gaps between its marks, so its centre is a mean and needn't be a level. Weight in a distant band can pull a mark far out, and the centre too.", "Densities of states are of both spins, and are converged to about 5%, except beside narrow peaks and in dips. Those at the Fermi level are averaged over about 0.1 eV, so beside a steep edge they take in its tail.", "The d shell of Y is wide enough to take in part of the neighbours' states, so its weight in the filled states and at the Fermi level can be too high."], "caution": "Some of these results are doubtful; see the notes after them.", "structure": {"cell": {"a": 4.281, "b": 17.161, "c": 4.239}, "sites": [["Y", "2a", 0, 0, 0], ["Mg", "4i", 0, 0.3203, 0], ["Mg", "4j", 0, 0.179, 0.5], ["Ag", "4j", 0, 0.4224, 0.5]], "relaxed_in": "r²SCAN", "starting_structure": "a calculated one from the Alexandria database"}, "values": {"filled_shells": {"Y 4d": {"electrons_per_atom": 2.2, "centre_eV": -1.62, "lower_mark_eV": -5.0, "upper_mark_eV": -0.2}, "Ag 4d": {"electrons_per_atom": 9.8, "centre_eV": -5.31, "lower_mark_eV": -5.9, "upper_mark_eV": -4.7}}, "states_at_the_fermi_level_per_eV_per_atom": 0.48, "mean_states_per_eV_per_atom_in_ranges_from_the_fermi_level": {"−1.5 to 0 eV": 0.44, "−0.3 to 0 eV": 0.5, "0 to 0.3 eV": 0.47, "0 to 1.5 eV": 0.48}, "shares_at_the_fermi_level_percent": {"Y 4d": 37, "Ag 4d": 2, "the rest": 61}, "states_at_the_fermi_level_per_eV_per_atom_of_its_element": {"Y 4d": 1.25, "Ag 4d": 0.041}}, "ground_state": {"method": "r²SCAN", "program": "our DFT code", "energy_above_hull_meV_per_atom": 55, "magnetic_order": "none"}, "notes_on_the_results": {"notes": ["Within 1.5 eV of the Fermi level the density of states, per eV and atom and averaged over about 0.1 eV, is highest (0.57) at +0.95 eV. Within 1.5 eV of the Fermi level it is lowest (0.34) at −1.45 eV.", "The rest of the states lies in shells that aren't named, such as most elements' outer s, or in no orbital, as between the atoms. At the Fermi level it is so large that the named shells are a poor description. Most metals' empty p shells aren't projected on, so their neighbours' counts and shares take in part of that weight."]}, "run_times": {"this_property": ["Our DFT code, r²SCAN single point with density of states (7 atoms, 9×9×9 k-mesh, 16×16×16 k-mesh for the density of states): 30 s on 16 vCPUs (Intel Xeon)."]}}